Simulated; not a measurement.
{"material": "amorphous Al₀.₇Ti₀.₃O₁.₄₁N₀.₁₆ on GaN", "family": "amorphous insulators on GaN and silicon carbide", "design": {"channel": "GaN", "host": "Al", "guest": "Ti", "share": 0.3, "nitrogen": 0.1}, "what": "one cell of amorphous Al₀.₇Ti₀.₃O₁.₄₁N₀.₁₆", "formula": "Al33Ti14N7O67", "method": "Quenched from the melt with the learned potential PET-MAD, which also gave the vibrations, and relaxed with its cell in r²SCAN (our DFT code). The gap with vibrations is from one snapshot, so its difference from the gap at rest is noisy. A gap is at Γ. It passes over one filled level for every 20 anions, and up to as many empty ones that are spread over fewer than ten atoms. The optical permittivity is from r²SCAN in VASP.", "check_against_measurements": {"summary": "Barriers for holes were compared with 18 photoemission values from three groups, mostly of simple oxides on GaN. A change of insulator within one group's values was 0.63 eV off, against 1.03 eV for predicting no change, but among the metal oxides alone it was hardly better than predicting no change. Barriers for electrons failed the same check (1.6 eV off, no better than no change), and oxynitrides, the interface's own dipole and the other properties are unchecked.", "properties": {"barrier for holes": {"bar": "missed, with an error in a change of 0.63 eV, where 0.5 was allowed and predicting no change gives 1.03", "least_change_taken_as_resolved": "0.65 eV"}}, "failed": {"barrier for electrons": "an error in a change of 1.63 eV, against a bar of 0.50 and 1.60 for predicting no change"}}, "known_limit": "Against 12 measured cases on GaN and SiC, ten of this method's conduction edges were within about 0.8 eV, as often high as low. MgO's was about 3 eV too low, and that of an oxide of Al and Ti 1.5 eV too high. So a change in the barrier for electrons between insulators was no better than predicting none.", "caveats": ["By our own rule, a cell is partly crystallised if its cations' strongest Bragg peak is over half a perfect crystal's. Glassy ones have 0.15 to 0.4 of it, and some lie between.", "The hybrid's gaps of these glasses can miss those of real films by about 2 eV either way. Silica's is 9.9 eV against a measured 8.9 (Afanas'ev and Stesmans, 2000), and MgO's barriers on GaN are 2.3 eV for holes and 0.1 for electrons, against a measured 1.2 and 2.8 (Supardan and colleagues, 2019)."], "quench_ps": 13.8, "partly_crystallised": false, "density_g_cm3": 3.167, "optical_permittivity_zz": 3.558, "gap_ev": {"r2scan": 3.334, "hse06": 4.531, "dielectric_dependent_pbe0": 5.595, "dielectric_dependent_pbe0_with_vibrations": 5.452}, "cations": {"Al": {"anions_around": 4.515, "median_bond_angstrom": 1.817}, "Ti": {"anions_around": 5.357, "median_bond_angstrom": 1.966}}, "largest_force_left_ev_angstrom": 0.056, "structure_from_learned_potential": {"lattice_angstrom": [[11.3, 0.0, 0.0], [0.0, 11.3, 0.0], [0.0, 0.0, 11.3]], "sites_fractional": [["O", 0.5715, 0.4575, 0.3316], ["O", 0.7059, 0.1247, 0.2196], ["O", 0.0068, 0.138, 0.7528], ["O", 0.2109, 0.9994, 0.9745], ["Al", 0.0267, 0.2435, 0.6383], ["O", 0.7833, 0.557, 0.4759], ["Al", 0.3241, 0.5414, 0.7652], ["O", 0.7758, 0.3551, 0.2088], ["Al", 0.7714, 0.3367, 0.0556], ["N", 0.209, 0.8499, 0.2369], ["O", 0.5046, 0.2829, 0.1152], ["O", 0.5669, 0.6602, 0.913], ["Al", 0.5954, 0.5274, 0.9935], ["O", 0.5345, 0.2212, 0.7967], ["Al", 0.1938, 0.8613, 0.0534], ["O", 0.5799, 0.9642, 0.4167], ["Al", 0.1115, 0.5979, 0.6562], ["Al", 0.6048, 0.1024, 0.7309], ["Al", 0.9575, 0.5912, 0.4146], ["Al", 0.2311, 0.8995, 0.5688], ["Ti", 0.7425, 0.9337, 0.4147], ["O", 0.2808, 0.2183, 0.11], ["Ti", 0.2517, 0.9912, 0.3293], ["Al", 0.1967, 0.3549, 0.8254], ["O", 0.4763, 0.5502, 0.7089], ["Al", 0.4127, 0.1775, 0.1982], ["Ti", 0.8814, 0.9992, 0.7517], ["O", 0.326, 0.7732, 0.5423], ["Al", 0.2682, 0.3893, 0.5589], ["O", 0.0551, 0.1643, 0.5079], ["O", 0.1771, 0.1259, 0.3026], ["Al", 0.993, 0.019, 0.4918], ["O", 0.985, 0.5568, 0.5726], ["O", 0.7541, 0.1103, 0.6862], ["O", 0.1535, 0.3293, 0.6691], ["O", 0.1656, 0.6276, 0.1296], ["Al", 0.1271, 0.8378, 0.7877], ["Al", 0.5362, 0.8871, 0.7467], ["N", 0.4027, 0.0229, 0.2439], ["O", 0.9118, 0.4799, 0.3171], ["O", 0.5297, 0.5419, 0.1334], ["O", 0.1711, 0.767, 0.9172], ["Ti", 0.152, 0.6011, 0.9681], ["Al", 0.4811, 0.0427, 0.5074], ["N", 0.5044, 0.7721, 0.2481], ["O", 0.9285, 0.374, 0.0447], ["O", 0.0249, 0.9413, 0.854], ["O", 0.1193, 0.7503, 0.6652], ["O", 0.4428, 0.1154, 0.9737], ["O", 0.1534, 0.5296, 0.7933], ["O", 0.8584, 0.9981, 0.0376], ["Al", 0.288, 0.1312, 0.9836], ["Ti", 0.2242, 0.4911, 0.3243], ["O", 0.2068, 0.197, 0.8673], ["O", 0.3517, 0.4674, 0.4377], ["O", 0.4465, 0.2632, 0.3295], ["O", 0.5417, 0.4083, 0.9078], ["O", 0.1145, 0.6062, 0.3641], ["N", 0.7354, 0.8897, 0.2534], ["Ti", 0.7995, 0.1975, 0.3232], ["Ti", 0.9094, 0.8614, 0.9812], ["Al", 0.0877, 0.7341, 0.2274], ["Ti", 0.5425, 0.9238, 0.2488], ["N", 0.714, 0.3073, 0.4217], ["Ti", 0.7396, 0.25, 0.578], ["O", 0.4194, 0.3322, 0.5879], ["Al", 0.5171, 0.9801, 0.9561], ["O", 0.8269, 0.8716, 0.8317], ["O", 0.1794, 0.4165, 0.9746], ["N", 0.8471, 0.0642, 0.423], ["O", 0.6177, 0.9905, 0.8391], ["O", 0.9362, 0.9472, 0.6193], ["O", 0.5815, 0.7663, 0.672], ["O", 0.9589, 0.2424, 0.2888], ["Ti", 0.5281, 0.3237, 0.4517], ["O", 0.9941, 0.6088, 0.9596], ["Al", 0.5928, 0.6399, 0.7584], ["Al", 0.8947, 0.495, 0.9431], ["Al", 0.4822, 0.408, 0.2063], ["Al", 0.0945, 0.2366, 0.3705], ["O", 0.6987, 0.2256, 0.9846], ["O", 0.5027, 0.005, 0.6558], ["O", 0.596, 0.9561, 0.0827], ["Al", 0.5577, 0.6219, 0.2874], ["Ti", 0.3814, 0.6365, 0.4878], ["O", 0.8892, 0.4662, 0.7906], ["Al", 0.9535, 0.3788, 0.2058], ["O", 0.7639, 0.7996, 0.4941], ["O", 0.3324, 0.6124, 0.9019], ["Al", 0.4208, 0.7272, 0.9469], ["O", 0.2615, 0.5504, 0.6101], ["O", 0.5464, 0.6468, 0.4603], ["O", 0.1131, 0.3891, 0.2183], ["Al", 0.6856, 0.675, 0.5403], ["Ti", 0.8027, 0.7425, 0.2181], ["O", 0.1698, 0.3607, 0.4337], ["Al", 0.2213, 0.362, 0.1112], ["O", 0.5682, 0.1754, 0.5303], ["N", 0.6641, 0.3766, 0.6477], ["Ti", 0.8326, 0.4802, 0.6459], ["O", 0.8134, 0.7524, 0.0602], ["O", 0.328, 0.4356, 0.1979], ["O", 0.339, 0.6396, 0.3248], ["O", 0.205, 0.9598, 0.7182], ["Al", 0.7374, 0.005, 0.1293], ["O", 0.8918, 0.3184, 0.6035], ["O", 0.7245, 0.6053, 0.6847], ["O", 0.3325, 0.0026, 0.4857], ["Al", 0.3448, 0.7599, 0.22], ["O", 0.4445, 0.8624, 0.8719], ["Al", 0.749, 0.4608, 0.3389], ["Al", 0.5488, 0.2536, 0.9599], ["O", 0.7149, 0.6148, 0.265], ["O", 0.0377, 0.8298, 0.0924], ["O", 0.944, 0.7206, 0.3026], ["Ti", 0.5115, 0.3728, 0.7303], ["O", 0.3426, 0.3887, 0.7878], ["O", 0.7455, 0.4866, 0.9958], ["O", 0.1213, 0.9342, 0.4606], ["O", 0.3472, 0.7905, 0.066], ["Al", 0.1297, 0.0627, 0.8242]]}, "structure_after_r2scan": {"lattice_angstrom": [[11.171, 0.096, -0.022], [0.096, 11.363, 0.197], [-0.022, 0.197, 11.281]], "sites_fractional": [["O", 0.5601, 0.4513, 0.3251], ["O", 0.7038, 0.1272, 0.2232], ["O", 0.0066, 0.1394, 0.7538], ["O", 0.213, 0.9981, 0.9758], ["Al", 0.0296, 0.2444, 0.6378], ["O", 0.7857, 0.5525, 0.4746], ["Al", 0.3235, 0.5435, 0.7666], ["O", 0.7735, 0.3588, 0.2086], ["Al", 0.7725, 0.3352, 0.056], ["N", 0.2088, 0.8457, 0.2389], ["O", 0.5041, 0.2803, 0.1221], ["O", 0.5683, 0.6601, 0.905], ["Al", 0.5964, 0.5271, 0.9861], ["O", 0.5383, 0.2226, 0.7982], ["Al", 0.1943, 0.8578, 0.0531], ["O", 0.5799, 0.9746, 0.4137], ["Al", 0.1132, 0.6058, 0.653], ["Al", 0.5961, 0.1073, 0.7149], ["Al", 0.9567, 0.5883, 0.4128], ["Al", 0.2284, 0.8941, 0.5691], ["Ti", 0.7434, 0.9358, 0.4133], ["O", 0.2795, 0.2166, 0.1111], ["Ti", 0.2483, 0.9883, 0.3274], ["Al", 0.1959, 0.3546, 0.8275], ["O", 0.4748, 0.5532, 0.7048], ["Al", 0.4091, 0.1783, 0.207], ["Ti", 0.8809, 0.0033, 0.7553], ["O", 0.3248, 0.7692, 0.5291], ["Al", 0.267, 0.3898, 0.5624], ["O", 0.058, 0.165, 0.5101], ["O", 0.1767, 0.1268, 0.3022], ["Al", 0.9941, 0.0223, 0.496], ["O", 0.9874, 0.5634, 0.5715], ["O", 0.7556, 0.1157, 0.6896], ["O", 0.1529, 0.3324, 0.6715], ["O", 0.1631, 0.6201, 0.131], ["Al", 0.1255, 0.8409, 0.7865], ["Al", 0.5346, 0.8901, 0.7465], ["N", 0.3985, 0.0199, 0.2384], ["O", 0.9129, 0.4778, 0.3175], ["O", 0.5269, 0.548, 0.1228], ["O", 0.1709, 0.7666, 0.9166], ["Ti", 0.1517, 0.6018, 0.9684], ["Al", 0.4775, 0.049, 0.5041], ["N", 0.5125, 0.7775, 0.2494], ["O", 0.9312, 0.3699, 0.047], ["O", 0.0264, 0.9427, 0.857], ["O", 0.1284, 0.7578, 0.6619], ["O", 0.4443, 0.1175, 0.973], ["O", 0.1537, 0.537, 0.7921], ["O", 0.8606, 0.0004, 0.0355], ["Al", 0.2882, 0.1291, 0.9882], ["Ti", 0.2269, 0.4886, 0.3216], ["O", 0.2056, 0.1972, 0.8699], ["O", 0.3527, 0.4641, 0.439], ["O", 0.4424, 0.2375, 0.3507], ["O", 0.5412, 0.4053, 0.9111], ["O", 0.1194, 0.6043, 0.3634], ["N", 0.7418, 0.8973, 0.253], ["Ti", 0.7957, 0.1976, 0.3272], ["Ti", 0.907, 0.8612, 0.9845], ["Al", 0.0879, 0.7299, 0.2277], ["Ti", 0.5441, 0.9287, 0.247], ["N", 0.7074, 0.3082, 0.4231], ["Ti", 0.7421, 0.2565, 0.5838], ["O", 0.4198, 0.3309, 0.5937], ["Al", 0.5202, 0.9827, 0.952], ["O", 0.8287, 0.8711, 0.8344], ["O", 0.1775, 0.4168, 0.9743], ["N", 0.8472, 0.065, 0.4257], ["O", 0.6163, 0.9947, 0.8306], ["O", 0.937, 0.95, 0.6248], ["O", 0.5765, 0.7726, 0.6682], ["O", 0.9561, 0.2417, 0.2935], ["Ti", 0.5229, 0.3228, 0.452], ["O", 0.9913, 0.6091, 0.9581], ["Al", 0.591, 0.6434, 0.7508], ["Al", 0.8991, 0.4916, 0.9416], ["Al", 0.4836, 0.4146, 0.1915], ["Al", 0.097, 0.2391, 0.3701], ["O", 0.7013, 0.2215, 0.9929], ["O", 0.49, 0.0053, 0.6535], ["O", 0.5997, 0.9623, 0.0811], ["Al", 0.5464, 0.6195, 0.2887], ["Ti", 0.3825, 0.6313, 0.4887], ["O", 0.8961, 0.4611, 0.7908], ["Al", 0.9505, 0.3777, 0.208], ["O", 0.7661, 0.795, 0.4859], ["O", 0.3346, 0.6125, 0.9016], ["Al", 0.4217, 0.7261, 0.947], ["O", 0.2614, 0.5505, 0.6075], ["O", 0.5484, 0.639, 0.461], ["O", 0.1124, 0.3825, 0.2232], ["Al", 0.6895, 0.6706, 0.5329], ["Ti", 0.7935, 0.7429, 0.2228], ["O", 0.1719, 0.3596, 0.4353], ["Al", 0.2172, 0.3585, 0.1121], ["O", 0.5731, 0.1738, 0.55], ["N", 0.6681, 0.3816, 0.6542], ["Ti", 0.8351, 0.4808, 0.6468], ["O", 0.8083, 0.7548, 0.0661], ["O", 0.3277, 0.4271, 0.1969], ["O", 0.3574, 0.6313, 0.3151], ["O", 0.2052, 0.9614, 0.7166], ["Al", 0.7396, 0.0159, 0.127], ["O", 0.8951, 0.3234, 0.5986], ["O", 0.7254, 0.6073, 0.6809], ["O", 0.3302, 0.9997, 0.4817], ["Al", 0.3508, 0.7645, 0.222], ["O", 0.4466, 0.8646, 0.8758], ["Al", 0.7477, 0.4603, 0.3377], ["Al", 0.5495, 0.2499, 0.9629], ["O", 0.7067, 0.6104, 0.267], ["O", 0.0386, 0.8247, 0.0917], ["O", 0.9411, 0.7158, 0.3006], ["Ti", 0.5117, 0.373, 0.7332], ["O", 0.3424, 0.3911, 0.7911], ["O", 0.7472, 0.4841, 0.9905], ["O", 0.1183, 0.9336, 0.4595], ["O", 0.3468, 0.7838, 0.0669], ["Al", 0.1324, 0.0627, 0.8264]]}, "run_times": ["r²SCAN and HSE06 on the channel's crystal in our DFT code (4 atoms): 11 s on 16 vCPUs (Intel Xeon).", "melt, quench and vibrations of the glass with PET-MAD, 6 runs (121 atoms): 2,040 to 2,513 s each on 4 vCPUs (AMD EPYC).", "r²SCAN relaxation of the glass in our DFT code, 6 runs (121 atoms): 172 to 491 s each on 16 vCPUs (AMD EPYC, Intel Xeon).", "levels of the glass in our DFT code, once with HSE06 and twice with dielectric-dependent PBE0, 6 runs (121 atoms): 249 to 931 s each on 16 vCPUs (AMD EPYC, Intel Xeon).", "melt and quench of the insulator on the channel with PET-MAD, 10 runs (305 atoms): 1,387 to 2,086 s each on 16 vCPUs (AMD EPYC, Intel Xeon).", "r²SCAN relaxation of the stack in our DFT code, 10 runs (395 atoms): 350 to 659 s each on 16 vCPUs (AMD EPYC, Intel Xeon)."]}